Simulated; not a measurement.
{"formula": "VS2", "space_group": "P-3m1", "property": "plasma frequency and Fermi velocity", "method": {"name": "r²SCAN+rVV10", "program": "The DFT code and BoltzTraP2 26.3.1", "known_error": "In our tests on 28 metals, its plasma frequencies missed the measured ones by 13% in the median and were mostly too high, most of all in the magnets Fe and FeSn, at 1.7 and 2.6 times the measured."}, "notes": ["BoltzTraP2 interpolated the bands from 7848 irreducible k-points. The sums over the Fermi surface are at 300 K, without spin–orbit coupling. The plasma frequency is Drude's, unscreened. All electrons are taken to have one mean free path λ, which isn't calculated. Correlations that make electrons heavier are left out.", "These are the figures of the magnetic order that is given, and can change much with that order.", "The remaining notes are on the crystal's structure and ground state.", "A real form can lie above another if it is made at high pressure or temperature. DFT can also misrank two forms, as r²SCAN puts rutile above anatase, and hcp Co above bcc.", "r²SCAN+rVV10 can give a metal moments that are too large, or that the real one lacks, and can choose the wrong order."], "caution": "Some of these results are doubtful; see the notes after them.", "structure": {"cell": {"a": 3.257, "c": 5.745}, "sites": [["V", "1a", 0, 0, 0], ["S", "2d", "1/3", "2/3", 0.2473]], "relaxed_in": "r²SCAN+rVV10", "starting_structure": "a calculated one from the Alexandria database"}, "values": {"plasma_frequency_eV": 0.58, "rms_fermi_velocity_1e5_m_per_s": 1.72, "resistivity_times_mean_free_path_1e-16_ohm_m2": 340, "lowest_plasma_frequency_eV": 0.29, "highest_plasma_frequency_eV": 0.68, "resistivity_times_mean_free_path_along_best_axis_1e-16_ohm_m2": 257, "resistivity_times_mean_free_path_along_worst_axis_1e-16_ohm_m2": 962, "spin_polarisation_of_current_percent": 13}, "ground_state": {"method": "r²SCAN+rVV10", "program": "dft", "energy_above_hull_meV_per_atom": 27, "magnetic_order": "ferromagnetic", "kind_of_order_is_decided_in_this_method": false}, "notes_on_the_results": {"notes": ["The plasma frequency is 0.68 eV in the ab plane and 0.29 along c, with a root mean square of 0.58.", "The resistivity times λ is 257 × 10⁻¹⁶ Ω m² in the ab plane and 962 along c, with a harmonic mean of 340.", "The mean plasma frequency is 0.44 eV for the majority spin and 0.38 eV for the minority spin, which add in squares. In these sums the two spins have 0.05 and 0.02 states per eV and atom, with root-mean-square velocities of 1.57 and 2.00 × 10⁵ m/s. With one relaxation time, the current's spin polarisation is 13%, in favour of the majority spin.", "In this method it has few carriers, whose number rests on a slight overlap of the bands, so these figures are only rough.", "The remaining notes are on the crystal's structure and ground state.", "The crystal's relaxation moved far from the starting structure.", "The crystal's relaxation began in space group C2/m with 3 atoms in the primitive cell, and ended within 0.03 Å of the higher symmetry of space group P-3m1.", "Another structure of this formula, one from the Materials Project in space group P6_3/mmc, lies 13 meV per atom below the crystal.", "The magnetic order is undecided, since the lowest states are too close to rank with confidence.", "The ground state's bands, in r²SCAN+rVV10, touch or overlap only slightly, and that functional can close a real gap."]}, "run_times": {"this_property": ["r²SCAN+rVV10 single point with band energies, 12 runs (3 atoms, 4,000 k-points, spin-polarised): from 15 s (bands at 320 k-points) to 25 s (bands at 1,569 k-points) on 16 vCPUs (AMD EPYC), summing to 4.0 min.", "BoltzTraP2, band interpolation and Boltzmann transport, 3 runs (3 atoms, 6 bands): from 3 s (348 irreducible k-points) to 24 s (2,646 irreducible k-points) on 4 vCPUs (AMD EPYC), summing to 33 s.", "BoltzTraP2, band interpolation and Boltzmann transport (3 atoms, 6 bands, 7,848 irreducible k-points): 2.6 min on 32 vCPUs (Intel Xeon).", "Together these used 2.5 vCPU-hours."]}}